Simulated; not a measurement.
{"property": "XPS core-level shifts at a defect", "host": "bixbyite In₂O₃", "formula": "In2O3", "space_group": "Ia-3", "defect": "Ta on a site of In", "symbol": "Ta_In(+2)", "charge": 2, "series": ["Core-level shifts of the host's atoms around a guest on a site of In in bixbyite In₂O₃"], "method": "Every value is calculated by DFT, and not measured, in the plane-wave PAW program VASP 6.6.1. The cell has 160 sites, on a lattice from r²SCAN in our DFT code, with one mean-value k-point, a cutoff of 410 eV and the PAW files In_d, O and Ta_pv. The start is the lowest state of this charge in an earlier search of many sites, shapes and spins, in r²SCAN and HSE06. Its relaxation is in the meta-GGA r²SCAN, as a closed shell. That state's bonds, charges and core levels are used to choose at most three atoms, within 5.5 Å of the defect. On that structure, r²SCAN, the screened hybrid HSE06 and the GGA PBEsol give each one's binding energy as the difference of two total energies (ΔSCF), without and with a whole core hole. Its electron leaves the cell, the valence electrons relax, and the atoms and the other core electrons are held. The hole has no spin, and there is no spin–orbit coupling. Such an energy holds a constant of the PAW file, so only its shift is given, from a reference in the same supercell. Our own code aligns each cell with the perfect one by its far atoms' core levels, and takes out the potential of a charged defect's images, as Kumagai and Oba's point charges (Phys. Rev. B 89, 195205) in the crystal's calculated static permittivity. Bader charges are from critic2, with the smooth valence density summed in the whole density's basins, so they can differ from all-electron ones. The warm-ups start from neutral atoms' density, which in a charged cell draws a harmless warning from VASP's mixer (BRMIX).", "definitions": "A positive shift is to a higher binding energy. It's that between two peaks of one sample, with one Fermi level, in the limit of few defects. A defect that moves the Fermi level also moves all the peaks together, which isn't counted. A charged defect's own potential is counted, with no screening by free carriers or by a nearby defect of the other sign. The initial-state part is from the Kohn–Sham core level in the ground state, and the screening part is the rest, which is negative where the electrons screen the hole better than at the reference. The final state is the one that an SCF with a closed shell reached, and there are no satellites, widths or intensities. Few atoms lie beside a dilute defect, so a shift doesn't show that its peak could be seen. A small v is a vacancy.", "lab_check": "This method missed its lab check, whose mark was a mean miss of 25%. On 36 shifts of a host's atom with one or two known bonds changed, r²SCAN's mean miss was 0.63 eV, or 56% of the measured shifts' mean size (59% in HSE06 and 52% in PBEsol). Of the 34 that were measured at 0.3 eV or more, it gave 33 the right sign and 1 almost no shift, but it gave the smaller shift of Si–H in silicon the wrong sign. All are lines of O, C, Si, Ge or As, so no metal's line was checked, and none was measured at a lone defect in a bulk crystal. They are of the same bond at a surface, at an interface or in a film, where its strain, screening and charge differ. Our shift was too large in 13 of the 14 where our defect was charged (mostly O–H), and too small in 15 of the 22 where it was neutral. On 6 shifts between two forms of a guest, mostly in heavily doped or implanted samples, r²SCAN's mean miss was 2.55 eV (89%), with every sign right. Most of that miss is from two shifts in SiO₂ between forms of opposite charge, which it made about 2.5 times too large.", "known_error": "In our tests in r²SCAN, a cell about twice as large moved 35 shifts at 16 charged defects by a mean 0.02 eV (1.5% of their mean size) and at most 0.08, and 12 shifts at 6 neutral ones by a mean 0.04 eV (6%) and at most 0.15, at a deep defect in silicon. A cutoff of 600 eV with harder PAW files for the light elements moved 20 shifts by a mean 0.01 eV (0.7%). Like atoms' core levels in the perfect cells differ by up to 0.04 eV, and mostly by under 0.01, so a shift of under 0.1 eV means little. Searching 47 defects again, with three times the random moves, found a state that was over 0.1 eV lower at 5 of their 154 stable charges (3%), all in oxides.", "notes": ["Ta's own line isn't given, as this defect is the reference for Ta's other forms in this crystal."], "lines": [{"line": "O 1s", "atom": "O4", "which": "the O whose bonds the defect changes most, or one of several such, which is on or near a site of its own, 2.0 Å from the nearest part of the defect", "neighbours_in_r²SCAN": "1 Ta at 1.97 Å and 3 In at 2.25 to 2.37 Å", "Bader_charge_in_r²SCAN_e": -1.27, "against": "the line of O in the perfect crystal", "shift_eV": {"r²SCAN": 1.27, "HSE06": 1.29, "PBEsol": 1.18}, "agreement_between_methods": "The three methods agree on the sign. They span 0.11 eV, or 9% of their mean size.", "parts_in_r²SCAN_eV": {"initial_state": 1.24, "screening": 0.03}, "alignment_and_images_included_in_r²SCAN_eV": 0.51, "reference_sites_in_r²SCAN": [{"neighbours": "4 In at 2.13 to 2.23 Å", "Bader_charge_e": -1.29}]}, {"line": "In 3d", "atom": "In9", "which": "of the In at and around the defect, the one with the largest initial-state shift, which is on or near a site of its own, 3.4 Å from the nearest part of the defect", "neighbours_in_r²SCAN": "6 O at 2.15 to 2.31 Å", "Bader_charge_in_r²SCAN_e": 1.94, "against": "the line of In on the same kind of site in the perfect crystal", "shift_eV": {"r²SCAN": 0.85, "HSE06": 0.87, "PBEsol": 0.8}, "shift_from_the_mean_line_of_all_its_sites_eV": {"r²SCAN": 0.81, "HSE06": 0.82, "PBEsol": 0.77}, "agreement_between_methods": "The three methods agree on the sign. They span 0.07 eV, or 8% of their mean size.", "parts_in_r²SCAN_eV": {"initial_state": 0.86, "screening": -0.01}, "alignment_and_images_included_in_r²SCAN_eV": 0.49, "reference_sites_in_r²SCAN": [{"is_this_atom's": true, "share": 0.25, "neighbours": "6 O at 2.18 Å", "Bader_charge_e": 1.94, "shift_from_the_mean_eV": -0.04}, {"share": 0.75, "neighbours": "6 O at 2.13 to 2.23 Å", "Bader_charge_e": 1.93, "shift_from_the_mean_eV": 0.01}]}], "structure_in_r²SCAN": {"shape": "One Ta lies on a 6-fold site of In, with 6 O at 1.96 to 2.13 Å. The site of In that holds Ta is of kind 2 of 2, which has 6 O at 2.13 to 2.23 Å in the perfect crystal.", "largest_force_eV_per_Å": 0.02, "triplet_above_the_closed_shell_at_this_structure_and_k_point_eV": 2.33, "nearest_and_most_shifted_atoms": {"columns": "atom, x, y and z (Å from the defect's middle), Bader charge (e), and initial-state shift (eV; In 3d and O 1s) from its own site in the perfect crystal, or for one of the defect's own atoms from its reference", "rows": ["Ta1 0.000 0.000 0.000 +2.90 –", "O2 1.435 0.862 -1.012 -1.27 +1.19", "O3 1.434 -0.862 1.013 -1.27 +1.19", "O4 -0.634 -1.211 -1.422 -1.27 +1.24", "O5 -0.635 1.212 1.422 -1.27 +1.24", "O6 -1.180 -1.365 1.129 -1.30 +0.99", "O7 -1.180 1.365 -1.129 -1.30 +0.99", "In8 -2.235 0.020 -2.553 +1.94 +0.86", "In9 -2.234 -0.020 2.554 +1.94 +0.86", "In10 0.328 2.214 -2.573 +1.93 +0.78", "In11 0.328 -2.215 2.574 +1.93 +0.78", "In12 -2.235 2.562 0.325 +1.93 +0.78", "In13 -2.235 -2.562 -0.324 +1.93 +0.78", "O14 -3.491 -0.969 -1.110 -1.28 +0.75", "O15 -3.492 0.969 1.111 -1.28 +0.75", "In16 2.885 0.017 2.555 +1.95 +0.67"]}, "primitive_cell_Å": ["5.0785 5.0785 5.0785", "5.0785 -5.0785 -5.0785", "-5.0785 5.0785 -5.0785"], "supercell_matrix": [[-1, 1, 0], [-1, -1, -2], [-1, -2, -1]], "nearest_image_Å": 14.4}, "run_times": ["r²SCAN relaxation in VASP, with core levels and a triplet's single point (160 atoms): 1,516 s on 16 vCPUs (AMD EPYC).", "r²SCAN relaxation of the perfect cell in VASP, with core levels and Bader charges (160 atoms): 545 s on 16 vCPUs (AMD EPYC).", "r²SCAN single point in VASP, and its Bader charges in critic2, 2 runs (160 atoms): 340 to 965 s each on 16 vCPUs (AMD EPYC, Intel Xeon).", "r²SCAN single points without a core hole and with each, in VASP, from a semilocal warm-up, 3 runs (160 atoms): 1,473 to 2,514 s each on 16 vCPUs (AMD EPYC, Intel Xeon).", "HSE06 single point without a core hole, in VASP, from a semilocal warm-up, 2 runs (160 atoms): 1,614 to 2,114 s each on 16 vCPUs (AMD EPYC, Intel Xeon).", "HSE06 single point with a core hole, in VASP, from a semilocal warm-up, 5 runs (160 atoms): 1,408 to 2,764 s each on 16 vCPUs (AMD EPYC, Intel Xeon).", "PBEsol single points without a core hole and with each, in VASP, from a semilocal warm-up, 3 runs (160 atoms): 446 to 1,126 s each on 16 vCPUs (AMD EPYC, Intel Xeon).", "PBEsol single point without a core hole, in VASP, from a semilocal warm-up (160 atoms): 215 s on 16 vCPUs (AMD EPYC)."]}